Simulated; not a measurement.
{"formula": "La12AlGe5", "space_group": "Immm", "property": "electric field gradients and quadrupole couplings", "method": {"name": "r²SCAN", "program": "dft", "known_error": "In our tests on 74 crystals, none a known magnet or with a U, 83 quadrupole couplings lay typically 10% from the measured ones, but small ones can be far off, and in four salts with nearly degenerate d orbitals Fe's Mössbauer splittings were mostly 1.6 to 3 times too large."}, "notes": ["The gradients are for atoms at rest. Vzz is the tensor's principal value of largest size. A coupling is the size of eQVzz/h, for the isotope's tabulated quadrupole moment Q (Stone, IAEA, INDC(NDS)-0833, 2021). A site's number counts its element's sites in the structure's order.", "The gradients are those of the magnetic state, whose order, uneven filling of the orbitals or slight distortion can give a site a gradient or an asymmetry that the structure's symmetry forbids. Where it makes a site's atoms differ, the largest is given. An NQR line leaves out the hyperfine field of that order, which would split it."], "caution": "Some of these results are doubtful; see the notes after them.", "values": {"sites": {"La1": {"Vzz_1e21_V_per_m2": 15.6, "asymmetry": 0.67, "isotope": "139La", "quadrupole_coupling_size_MHz": 77.6, "highest_NQR_line_MHz": 15.8}, "La2": {"Vzz_1e21_V_per_m2": -9.24, "asymmetry": 0.52, "isotope": "139La", "quadrupole_coupling_size_MHz": 46.0, "highest_NQR_line_MHz": 9.58}, "La3": {"Vzz_1e21_V_per_m2": -10.3, "asymmetry": 0.76, "isotope": "139La", "quadrupole_coupling_size_MHz": 51.5, "highest_NQR_line_MHz": 10.3}, "Al": {"Vzz_1e21_V_per_m2": -1.66, "asymmetry": 0.85, "Vzz_axis": "along c", "isotope": "27Al", "quadrupole_coupling_size_MHz": 5.89, "highest_NQR_line_MHz": 1.6}, "Ge1": {"Vzz_1e21_V_per_m2": 5.34, "asymmetry": 0.65, "isotope": "73Ge", "quadrupole_coupling_size_MHz": 25.3, "highest_NQR_line_MHz": 4.07}, "Ge2": {"Vzz_1e21_V_per_m2": 12.2, "asymmetry": 0.06, "isotope": "73Ge", "quadrupole_coupling_size_MHz": 57.7, "highest_NQR_line_MHz": 9.62}, "Ge3": {"Vzz_1e21_V_per_m2": 6.21, "asymmetry": 0.95, "isotope": "73Ge", "quadrupole_coupling_size_MHz": 29.4, "highest_NQR_line_MHz": 4.53}}}, "structure": {"cell": {"a": 9.982, "b": 10.443, "c": 10.658}, "sites": [["La", "8l", 0, 0.1967, 0.2507], ["La", "8m", 0.2871, 0, 0.1738], ["La", "8n", 0.2345, 0.3236, 0], ["Al", "2a", 0, 0, 0], ["Ge", "2c", 0.5, 0.5, 0], ["Ge", "4h", 0, 0.37, 0.5], ["Ge", "4j", 0.5, 0, 0.383]], "relaxed_in": "r²SCAN", "starting_structure": "a calculated one from the Alexandria database"}, "ground_state": {"method": "r²SCAN", "program": "dft", "energy_above_hull_meV_per_atom": 84, "magnetic_order": "ferromagnetic", "kind_of_order_is_decided_in_this_method": false}, "notes_on_the_results": {"notes": ["By Löwdin's projections, Al's p orbital along the axis of Vzz holds 0.85 electrons, and the two across it 0.81 each on average. These counts move charge from anions to cations, so they compare only between sites with like neighbours, and to about 0.03 electron. In our tests an imbalance of under 0.2 electron followed the gradient poorly.", "At La1, La2, La3, Ge1, Ge2 and Ge3, a coarser mesh of k-points may change the gradient by up to a quarter, or by 0.04 × 10²¹ V/m² where it is small.", "Where the asymmetry is near 1, Vzz's sign and axis say little.", "The remaining notes are on the crystal's structure and ground state.", "The magnetic order is undecided, since a rougher run with opposed spins, which are slight within the atomic spheres, ended near or below parallel spins and wasn't followed up. DFT often gives a metal weak moments that the real one lacks, so this one's may not be real."]}, "run_times": {"this_property": ["r²SCAN single point with electric field gradients, 2 runs (18 atoms, spin-polarised): 82 s (7×7×7 k-mesh) and 96 s (192 k-points) on 16 vCPUs.", "r²SCAN single point (18 atoms, 192 k-points, spin-polarised): 74 s on 16 vCPUs (AMD EPYC).", "Together these used 67 vCPU-minutes."]}}